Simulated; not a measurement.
{"formula": "Hf3Zr3FeGa2", "space_group": "P-62m", "property": "plasma frequency and Fermi velocity", "method": {"name": "r²SCAN", "program": "The DFT code and BoltzTraP2 26.3.1", "known_error": "In our tests on 28 metals, its plasma frequencies missed the measured ones by 13% in the median and were mostly too high, most of all in the magnets Fe and FeSn, at 1.7 and 2.6 times the measured."}, "notes": ["BoltzTraP2 interpolated the bands from 728 irreducible k-points. The sums over the Fermi surface are at 300 K, without spin–orbit coupling, averaged over magnetic domains. The plasma frequency is Drude's, unscreened. All electrons are taken to have one mean free path λ, which isn't calculated. Correlations that make electrons heavier are left out.", "These are the figures of the magnetic order that is given, and can change much with that order.", "The remaining notes are on the crystal's structure and ground state.", "r²SCAN puts the magnetic metals Cr, Fe and Co too low in energy beside many of their compounds, so one that has been made can seem unstable, most of all where that element is among its competing phases.", "r²SCAN can give a metal moments that are too large, or that the real one lacks, and can choose the wrong order."], "caution": "The crystal's structure or ground state is in some doubt; see the notes after the results.", "values": {"plasma_frequency_eV": 3.08, "rms_fermi_velocity_1e5_m_per_s": 2.76, "resistivity_times_mean_free_path_1e-16_ohm_m2": 17.3, "lowest_plasma_frequency_eV": 1.72, "highest_plasma_frequency_eV": 4.74, "resistivity_times_mean_free_path_along_best_axis_1e-16_ohm_m2": 8.73, "resistivity_times_mean_free_path_along_worst_axis_1e-16_ohm_m2": 33.7}, "structure": {"cell": {"a": 7.81, "c": 3.319}, "sites": [["Hf", "3f", 0.3987, 0, 0], ["Zr", "3g", 0.7474, 0, 0.5], ["Fe", "1a", 0, 0, 0], ["Ga", "2d", "1/3", "2/3", 0.5]], "relaxed_in": "r²SCAN", "starting_structure": "a calculated one from the Open Quantum Materials Database"}, "ground_state": {"method": "r²SCAN", "program": "dft", "energy_above_hull_meV_per_atom": 79, "magnetic_order": "antiferromagnetic"}, "notes_on_the_results": {"notes": ["The plasma frequency is 1.72 eV in the ab plane and 4.74 along c, with a root mean square of 3.08. On their own k-mesh, these sums have 0.92 states per eV and atom at the Fermi level.", "The resistivity times λ is 33.7 × 10⁻¹⁶ Ω m² in the ab plane and 8.73 along c, with a harmonic mean of 17.3.", "The remaining notes are on the crystal's structure and ground state.", "In its magnetic order, a distortion shifts atoms by up to 0.01 Å, which is averaged out in the structure that is given."]}, "run_times": {"this_property": ["r²SCAN single point with band energies, 8 runs (18 atoms, 360 k-points, spin-polarised): from 1.8 min (bands at 120 k-points) to 7.2 min (bands at 364 k-points) on 16 vCPUs, summing to 40 min.", "BoltzTraP2, band interpolation and Boltzmann transport, 4 runs (18 atoms, 34 bands): from 5 s (48 irreducible k-points) to 9 s (728 irreducible k-points) on 4 vCPUs (Intel Xeon), summing to 26 s.", "Together these used 11 vCPU-hours."]}}